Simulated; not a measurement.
{"formula": "SrAgGa", "space_group": "P-6m2", "property": "surface energy and work function", "of": {"face": "(1 1 -2 2)", "termination": "half a plane of SrAgGa, with SrAgGa at 1.55 Å beneath it as cut"}, "method": {"name": "r²SCAN on a slab", "program": "dft", "known_error": "In our r²SCAN tests, work functions were 0.2 eV too low on average and up to 0.7 (37 faces of 16 crystals), and five elements' mean surface energies within 21% of measurement; compounds' are untested."}, "notes": ["The surface stress is rough: in our test on one face of a metal, it went from 0.8 to 1.9 N/m with the mesh and the thickness.", "The cut leaves half of one plane on each side, and a face that ends in a whole plane can have very different values.", "The cut breaks 12.0 Sr–Ag (3.39 Å), 12.0 Sr–Ga (3.39 Å) and 4.0 Ag–Ga (2.67 Å) bonds per nm², for the two new faces together.", "The slab is bare and stoichiometric. A learned potential (PET-OMat) chose its cut and starting positions, from which r²SCAN relaxed it, with its middle held. A reconstruction may have been missed, and no other thickness was tried."], "structure": {"cell": {"a": 4.631, "c": 4.16}, "sites": [["Sr", "1a", 0, 0, 0], ["Ag", "1d", "1/3", "2/3", 0.5], ["Ga", "1f", "2/3", "1/3", 0.5]], "relaxed_in": "r²SCAN", "starting_structure": "a calculated one from the Alexandria database", "slab": {"atoms": 60, "thickness_A": 15.5, "surface_cell": {"a": 6.22, "b": 16.04, "gamma": 90.0}}}, "values": {"surface_energy_J_per_m2": 0.73, "work_function_eV": 2.89, "tensile_surface_stress_averaged_over_directions_N_per_m": 0.4, "outer_atoms_move_out_from_slab_middle_A": {"Ga": -0.72, "Ag": -0.56, "Sr": 0.07}}, "ground_state": {"method": "r²SCAN", "program": "dft", "energy_above_hull_meV_per_atom": 59, "magnetic_order": "none"}, "notes_on_the_results": {"notes": ["Relaxing forms new Ga–Ga bonds of 2.74 Å.", "Another cut of this face gives 0.73 J/m².", "The remaining notes are on the crystal's structure and ground state.", "Another structure of this formula, one from Alexandria in space group C2/m, lies 16 meV per atom below the crystal."]}, "run_times": {"this_property": ["The learned potential PET-OMat, first guess at the structure, which DFT may not use (3 atoms): 8 s on 4 vCPUs (Intel Xeon).", "The learned potential PET-OMat, screening and relaxations of candidate slabs, 4 runs (at most 112 atoms): from 25 s (1 face) to 3.6 min (12 faces) on 16 vCPUs, summing to 6.2 min.", "r²SCAN relaxation in a fixed cell, 6 runs (cell with vacuum): from 9 s (12 atoms, 64 k-points, 4 steps) to 1.8 min (60 atoms, 18 k-points, 5 steps) on 16 vCPUs, summing to 7.0 min.", "r²SCAN single point, 7 runs: from 15 s (12 atoms, 156 k-points, cell with vacuum) to 2.2 min (60 atoms, 36 k-points, cell with vacuum) on 16 vCPUs, summing to 5.8 min.", "r²SCAN single point, 5 runs: from 19 s (3 atoms, 2,304 k-points) to 1.8 min (6 atoms, 1,428 k-points) on 4 vCPUs (Intel Xeon), summing to 5.8 min.", "Together these used 5.4 vCPU-hours.", "These runs were for 6 cuts of its faces together."]}}